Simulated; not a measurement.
{"formula": "La2WO6", "space_group": "P2_12_12_1", "property": "Pockels effect", "method": {"name": "r²SCAN perturbation theory for χ⁽²⁾, the Raman tensors, the Born charges and the vibrations at Γ, in a clamped cell at 0 K and at low optical frequency", "program": "The DFT code, with our own scripts for combining those by Veithen, Gonze and Ghosez's formula", "known_error": "In our tests on ten bulk crystals with gaps over 1.5 eV in r²SCAN, a main entry was typically 16% from the measured one and 0.6 to 1.3 times it, but three or four times off against films of AlN and GaN, and other entries were rougher."}, "notes": ["r is in Voigt's notation, with x, y and z along a, b and c. Symmetry gives the entries that aren't listed, and all change sign in the inverted crystal.", "Each largest value is over all polarisations of the light and directions of the field. The field's sense, which isn't given, is the one that makes r positive, and its parts' signs follow that.", "A field E changes the refractive index n by −n³rE/2.", "The values leave out spin–orbit coupling.", "The remaining notes are on the crystal's structure and ground state.", "A crystal with this formula and space group has been made, but this one began from another, predicted structure, and needn't have the same arrangement of atoms.", "In a wide-gap oxide of Ti, V, Nb, Ta, Mo or W, the gap in r²SCAN is typically 0 to 15% below the measured edge of absorption, by our tests."], "values": {"largest_r_pm_per_V": 0.23, "largest_n3r_pm_per_V": 2.09, "largest_n3r_over_the_permittivity_along_the_field_pm_per_V": 0.09, "of_the_largest_r": {"light_polarised": "at θ = 45° from z and φ = 90° from x", "field": "along a", "electrons_part_pm_per_V": 0.02, "ions_part_pm_per_V": 0.21, "clamped_permittivity_along_the_field": 23.8, "vibrations_that_give_most": [{"frequency_cm-1": 126, "part_pm_per_V": -0.61, "kinetic_energy": "34% on W, 33% on O and 33% on La"}, {"frequency_cm-1": 149, "part_pm_per_V": 0.52, "kinetic_energy": "56% on La, 25% on O and 18% on W"}, {"frequency_cm-1": 323, "part_pm_per_V": 0.4, "kinetic_energy": "90% on O"}]}, "r_pm_per_V": {"r41": -0.23, "r52": -0.12, "r63": -0.04}, "electrons_parts_pm_per_V": {"r41": -0.02, "r52": -0.02, "r63": -0.02}, "ions_parts_pm_per_V": {"r41": -0.21, "r52": -0.11, "r63": -0.02}, "refractive_indices_for_light_polarised": {"along a": 2.118, "along b": 2.085, "along c": 2.093}}, "structure": {"cell": {"a": 5.473, "b": 9.418, "c": 10.378}, "sites": [["La", "4a", 0.0276, 0.1051, 0.4583], ["La", "4a", 0.0241, 0.2202, 0.8657], ["W", "4a", 0.0413, 0.4963, 0.3555], ["O", "4a", 0.0647, 0.8527, 0.0211], ["O", "4a", 0.1727, 0.9513, 0.2771], ["O", "4a", 0.1803, 0.6343, 0.2455], ["O", "4a", 0.2041, 0.6359, 0.8245], ["O", "4a", 0.2151, 0.1099, 0.0606], ["O", "4a", 0.2526, 0.5884, 0.4897]], "relaxed_in": "r²SCAN", "starting_structure": "a calculated one from the Alexandria database"}, "ground_state": {"method": "r²SCAN", "program": "dft", "energy_above_hull_meV_per_atom": 0, "magnetic_order": "none"}, "notes_on_the_results": {"notes": ["The electrons' response keeps r²SCAN's own gap, which is about 3.8 eV on its k-mesh, though a mesh can miss the band edges. The cell is clamped, as above its acoustic resonances, so the part that a piezoelectric strain adds is left out.", "An assumed error of 0.06 eV/Å² in the force constants could change the largest r by about 0.06 pm/V.", "The product n³r is largest for about the same light and field as r.", "The ratio of n³r to the clamped permittivity along the field is largest for about the same light and field as r."]}, "run_times": {"this_property": ["r²SCAN DFPT Raman tensors and χ⁽²⁾ with their ground state (36 atoms, 12 k-points, 16-point k-mesh for the density and further k-points of its own for the field's response): 1.8 min on 16 vCPUs (AMD EPYC).", "r²SCAN DFPT Γ-point phonons, permittivity and Born charges with their ground state (36 atoms, 24 k-points, further k-points of its own for the field's response): 2.5 min on 16 vCPUs (AMD EPYC).", "Together these used 68 vCPU-minutes."]}}